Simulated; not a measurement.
{"formula": "Sc2Rh3Pd3", "space_group": "Pmmm", "property": "orbital make-up of the electronic states", "method": {"name": "r²SCAN, with Löwdin's projections of the states", "program": "our DFT code", "known_error": "In our tests on 61 crystals, our DFT code and VASP agreed within 0.05 eV on a centre and 1 point on a share nine times in ten, but another choice of orbitals often changes a share by 10 to 60% of itself, and typically moves a centre by 0.1 eV, or by 0.3 for an early metal's d and 0.7 for a metal's p."}, "notes": ["Our DFT code projects the states on free atoms' orbitals, made orthogonal by Löwdin's method, and our own script averages over energy, so counts and shares are approximate.", "A shell's centre is the mean energy of the middle 80% of its filled states, over all its element's atoms, and its marks are the means around their 10% and 90% points. Its count includes its share of the bonds, so a formally empty shell has one too.", "Energies are from the Fermi level, and states are counted down to −12 eV, or −17 for Sc 3d. A shell may have gaps between its marks, so its centre is a mean and needn't be a level. Weight in a distant band can pull a mark far out, and the centre too.", "Densities of states are of both spins, and are converged to about 5%, except beside narrow peaks and in dips. Those at the Fermi level are averaged over about 0.1 eV, so beside a steep edge they take in its tail.", "The rest of the states lies in shells that aren't named, such as most elements' outer s, or in no orbital, as between the atoms. Most metals' empty p shells aren't projected on, so their neighbours' counts and shares take in part of that weight.", "The d shell of Sc is wide enough to take in part of the neighbours' states, so its weight in the filled states and at the Fermi level can be too high."], "caution": "The crystal's structure or ground state is in some doubt; see the notes after the results.", "structure": {"cell": {"a": 3.929, "b": 3.971, "c": 7.811}, "sites": [["Sc", "2q", 0, 0, 0.247], ["Rh", "1b", 0.5, 0, 0], ["Rh", "1d", 0.5, 0, 0.5], ["Rh", "1e", 0, 0.5, 0], ["Pd", "1g", 0, 0.5, 0.5], ["Pd", "2t", 0.5, 0.5, 0.2488]], "relaxed_in": "r²SCAN", "starting_structure": "a calculated one from the Alexandria database"}, "values": {"filled_shells": {"Sc 3d": {"electrons_per_atom": 1.8, "centre_eV": -2.55, "lower_mark_eV": -4.6, "upper_mark_eV": -0.5}, "Rh 4d": {"electrons_per_atom": 8.4, "centre_eV": -2.27, "lower_mark_eV": -4.4, "upper_mark_eV": -0.7}, "Pd 4d": {"electrons_per_atom": 9.2, "centre_eV": -3.23, "lower_mark_eV": -4.7, "upper_mark_eV": -1.3}}, "states_at_the_fermi_level_per_eV_per_atom": 0.9, "mean_states_per_eV_per_atom_in_ranges_from_the_fermi_level": {"−1.5 to 0 eV": 1.18, "−0.3 to 0 eV": 0.95, "0 to 0.3 eV": 0.95, "0 to 1.5 eV": 0.4}, "shares_at_the_fermi_level_percent": {"Rh 4d": 48, "Pd 4d": 23, "Sc 3d": 12, "the rest": 17}, "states_at_the_fermi_level_per_eV_per_atom_of_its_element": {"Sc 3d": 0.44, "Rh 4d": 1.15, "Pd 4d": 0.54}}, "ground_state": {"method": "r²SCAN", "program": "our DFT code", "energy_above_hull_meV_per_atom": 66, "magnetic_order": "antiferromagnetic"}, "notes_on_the_results": {"notes": ["Within 1.5 eV of the Fermi level the density of states, per eV and atom and averaged over about 0.1 eV, is highest (1.80) at −1.30 eV. Within 1.5 eV of the Fermi level it is lowest (0.052) at +1.40 eV.", "The remaining notes are on the crystal's structure and ground state.", "DFT often gives a metal weak moments that the real one lacks, so this one's may not be real.", "The ground state leaves out spin–orbit coupling, which is strong on Rh, and can change or remove the moments, and with them the order and any gap."]}, "run_times": {"this_property": ["Our DFT code, r²SCAN single point with density of states (16 atoms, 243 k-points, 1,445-point k-mesh for the density of states, spin-polarised): 67 s on 16 vCPUs (AMD EPYC)."]}}